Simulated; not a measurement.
{"formula": "HgBeS2", "space_group": "I-42d", "property": "point defect", "of": {"defect": "Cl on S's site"}, "method": {"name": "r²SCAN supercell at one k-point, searched from several starting structures in PBEsol, corrected for its size, and set against HSE06's band edges", "program": "VASP 6.6.1, with our DFT code for the band edges and the permittivity, and pydefect 0.10.1 for the correction"}, "notes": ["Charges from +1 to −1 were calculated, in a supercell of 48 atoms whose images lie 10.1 Å apart. There, at one mean-value k-point, away from Γ, VASP relaxed eleven defect structures with PBEsol, and then, with r²SCAN, the best at each charge that the defect held. A relaxation stops, often at its first step in the second functional, once it is predicted to gain under 4 meV more in the first or 8 meV in the second, and that gain is counted. One that runs out of steps may have up to 50 meV left. The size correction (after Kumagai and Oba) uses a static permittivity of 12.8 to 19.1 by axis.", "The remaining notes are on the crystal's structure and ground state.", "The gap in r²SCAN is typically 20 to 30% too narrow, by our tests."], "caution": "Some of these results are doubtful; see the notes after them.", "values": {"host_band_gap_eV": 2.5, "stable_charges": [1, -1], "further_charges_may_be_stable": true, "transition_levels": [{"charges": "+1/-1", "above_valence_band_eV": 2.3, "below_conduction_band_eV": 0.2}], "formation_energy_with_fermi_level_at_valence_band_top_eV": {"+1": -0.82, "-1": 3.77}, "formation_energy_with_fermi_level_in_mid_gap_eV": 0.43, "growth_for_these_energies": {"favours_the_defect": "most", "chemical_potentials_from_elements_at_0_K_eV": {"Cl": -1.49, "S": -0.48}, "in_equilibrium_with": ["the phases into which the crystal would decompose, in its place", "elemental Hg", "solid BeS from the Materials Project", "solid HgS from the Materials Project", "solid BeCl₂ from the Materials Project"]}}, "structure": {"cell": {"a": 5.481, "c": 10.228}, "sites": [["Hg", "4a", 0, 0, 0], ["Be", "4b", 0, 0, 0.5], ["S", "8d", 0.3182, 0.25, 0.125]], "relaxed_in": "r²SCAN", "starting_structure": "a calculated one from the Alexandria database"}, "ground_state": {"method": "r²SCAN", "program": "our DFT code", "energy_above_hull_meV_per_atom": 45, "magnetic_order": "none"}, "notes_on_the_results": {"notes": ["Aligned by the mean electrostatic potential, HSE06's valence-band top lies 0.40 eV below r²SCAN's, and its conduction-band bottom 0.18 eV above r²SCAN's, whose gap is 1.91 eV with the supercell's settings. These values leave out spin–orbit coupling, which hardly changes the ground state's gap. Unless it is said below, a deep level stays put while those edges move, so its depth changes by that edge's shift.", "The level (+1/−1) takes more than one electron at once, but there the charge 0 lies 0.04 eV higher with its electron self-trapped (and its self-interaction taken out), so near that a negative U isn't shown.", "At a charge of +1, it has 2 Be at 2.18 Å and 1 Hg at 3.01 Å, where S had 2 Be at 2.12 Å and 2 Hg at 2.56 Å (of which 1 Hg is now 3.05 Å away). At a charge of −1, it has 2 Be at 2.07 Å, where S had 2 Be at 2.12 Å and 2 Hg at 2.56 Å (of which 2 Hg are now 2.95 to 3.02 Å away), and lies 0.8 Å off the site.", "These energies put the crystal 45 meV per atom above its competing phases of other formulas, so it is taken as level with them, which narrows the chemical potentials' range or fixes them.", "The following capture's numbers are only for information, and aren't settled, since one of its two states is never stable. At a charge of 0 the defect can capture a hole from the valence-band top, which frees 2.34 eV. The atoms then move, by 6.7 amu^½ Å in mass-weighted distance, and give 0.74 eV to phonons, so the emission peaks at 1.59 eV. Of that relaxation, 0.15 eV is the correction for the cell's size, mostly for the ions' polarisation beyond it. The motion and its forces are only those within the cell. By the forces that set off that motion, the phonons' mean energy is 31 meV, and so the Huang–Rhys factor is 24. That makes the band 0.36 eV wide at half its height in the cold, and 0.49 eV at 300 K. The two states' parabolas cross 0.85 eV up, which is the classical barrier to capture without light. Any error in HSE06's gap passes into these energies. This capture is at the level (+1/0), 2.34 eV above the valence-band top and 0.16 eV below the conduction-band bottom. That isn't among the levels above, since the state at a charge of 0 misses being stable by 0.04 eV where it comes nearest. In that state the electron traps itself. 42% of its orbital is on one Hg, with 38% in all on three S and 6% on one Cl nearby. The Hg's 3 bonds to S, of 2.47 to 2.52 Å, lengthen by between 0.17 and 0.23 Å. The Hg moves 0.42 Å relative to those neighbours.", "With the Fermi level at the valence-band top, the formation energy is 1.52 eV at a charge of 0. By these runs that charge is never stable.", "Cl₂ is taken as no richer than at 1000 K and 1 bar, and all else is at 0 K. With the Fermi level less than 0.82 eV above the valence-band top its energy is below zero, so it would form until it had pushed the Fermi level back.", "Only the nearest neighbours are listed, so longer bonds may be left out. HSE06 often makes so wide a gap too narrow, by a few tenths of an eV or, in the widest, by over 2 eV, so levels may lie further from one edge or both than is given, and one just inside the true gap may be missed. The edges' error also passes into the formation energies of charged states, and of those with a shallow or localised carrier."], "on_the_method": {"known_error": "Twenty donors' levels were 0.15 eV from measured ones on average, but the seven deeper than 0.1 eV were 0.4 off and the worst 1.4; formation energies were 0.5 eV off for Schottky and Frenkel pairs, nearly all in halides, and a like calculation of neutral oxygen vacancies was 0.8 eV off."}}, "run_times": {"this_property": ["Our DFT code, r²SCAN single point (8 atoms, 75 k-points): 5 s on 4 vCPUs (Intel Xeon).", "Our DFT code, HSE06 single point with band energies (8 atoms, 75 k-points, bands at 1 k-point): 31 s on 16 vCPUs (Intel Xeon).", "Our DFT code, r²SCAN single point with band energies (8 atoms, 147 k-points, bands at 4 k-points): 4 s on 4 vCPUs (AMD EPYC 9R45).", "Our DFT code, r²SCAN DFPT Γ-point phonons, permittivity and Born charges with their ground state (8 atoms, 5×5×5 k-mesh, further k-points of its own for the field's response): 23 s on 16 vCPUs (AMD EPYC).", "Our DFT code, r²SCAN DFPT Γ-point phonons with their ground state (8 atoms, 432 k-points): 28 s on 16 vCPUs (AMD EPYC).", "pydefect, finite-size charge corrections, 16 runs: 1 to 2 s each on 4 vCPUs (AMD EPYC), summing to 22 s.", "Its runs, timed or not, include those on the perfect crystal, and any on an element, but not those behind its hull of competing phases."]}}